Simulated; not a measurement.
{"formula": "LiBa2Si3", "space_group": "Fddd", "property": "band gap under pressure", "method": {"name": "r²SCAN, from cells of slightly less and more volume with the shape and atoms relaxed, at 0 K", "program": "dft", "known_error": "In our tests of r²SCAN on nine mostly stiff crystals without moments, the gap's dE/d ln V was on average 1.0 eV from the measured one and its dE/dP 7 meV per GPa, though a soft crystal's error per GPa can be many times that."}, "caution": "Some of these results are doubtful; see the notes after them.", "values": {"gap_slope_with_pressure_meV_per_GPa": -10.3, "gap_slope_with_log_volume_eV": 0.43, "least_direct_gap_slope_with_log_volume_eV": 0.28, "hydrostatic_bulk_modulus_GPa": 41.9}, "structure": {"origin_choice": 2, "cell": {"a": 8.743, "b": 15.2, "c": 19.535}, "sites": [["Li", "16f", 0.125, 0.2926, 0.125], ["Ba", "16g", 0.125, 0.125, 0.0007], ["Ba", "16g", 0.125, 0.125, 0.4997], ["Si", "16f", 0.125, 0.4677, 0.125], ["Si", "32h", 0.1112, 0.2966, 0.8788]], "relaxed_in": "r²SCAN", "starting_structure": "a calculated one from the Materials Project"}, "ground_state": {"method": "r²SCAN", "program": "dft", "energy_above_hull_meV_per_atom": 0, "band_gap_eV": 0.22, "magnetic_order": "none"}, "notes_on_the_results": {"notes": ["With 1% less and more volume (steps of 0.01 in ln V), and the shape and atoms relaxed, the pressure changes by +0.43 and −0.41 GPa, which is a bulk modulus of 41.9 GPa. Each 1% of volume changes a by 0.30%, b by 0.30% and c by 0.40%.", "The r²SCAN gap changes by −4 meV when squeezed and by +4 meV when stretched, so dE/d ln V is 0.43 eV and dE/dP is −10.3 meV per GPa.", "The least direct gap changes by −3 meV when squeezed and by +3 meV when stretched, so its dE/d ln V is 0.28 eV and its dE/dP is −6.7 meV per GPa.", "A slope of under 1 eV in the volume is within the method's error, so even its sign is unsure.", "The remaining notes are on the crystal's structure and ground state.", "Learned potentials relaxed some other structures of this formula and put them higher, and DFT didn't calculate them, so one may still be lower.", "In r²SCAN, a gap as narrow as this crystal's is often half the real one, or less."]}, "run_times": {"this_property": ["r²SCAN relaxation in a fixed cell, 6 runs (24 atoms, 75 k-points): from 11 s (2 steps) to 21 s (4 steps) on 16 vCPUs (AMD EPYC), summing to 1.7 min.", "r²SCAN single point with band energies, 3 runs (24 atoms, 32 k-points, bands at 54 k-points): 15 to 18 s each on 16 vCPUs (AMD EPYC), summing to 50 s.", "Together these used 40 vCPU-minutes."]}}